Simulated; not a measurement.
{"formula": "CeGa2", "space_group": "P6/mmm", "property": "surface energy and work function", "of": {"face": "(1 0 -1 1)", "termination": "Ga, with Ce at 0.47 Å beneath it as cut"}, "method": {"name": "r²SCAN on a slab", "program": "dft", "known_error": "In our r²SCAN tests on four faces of Fe and Ni, work functions were 0.25 to 1.0 eV too low, and Fe's mean surface energy matched measurement; other magnets' are untested."}, "notes": ["The slab was started in the crystal's magnetic order, and no other was tried at the face.", "Its f electrons can settle in other orbitals than the crystal's, which isn't checked directly. In our tests that moved a metal's surface energy by about 0.1 J/m², and made an oxide's far too high.", "The surface stress is rough: in our test on one face of a metal, it went from 0.8 to 1.9 N/m with the mesh and the thickness.", "The moments are sizes, for each element's outermost atoms, however deep those lie. Each is within a sphere whose radius is about 0.4 of its atom's shortest bond, so a change in that bond at the face changes the value by that alone.", "The cut breaks 24.8 Ce–Ga (3.28 Å) and 4.1 Ga–Ga (2.46 Å) bonds per nm², for the two new faces together.", "The slab is bare and stoichiometric. A learned potential (PET-OMat) chose its cut and starting positions, from which r²SCAN relaxed it. A reconstruction may have been missed, and no other thickness was tried.", "The remaining notes are on the crystal's structure and ground state.", "A real form can lie above another if it is made at high pressure or temperature. DFT can also misrank two forms, as r²SCAN puts rutile above anatase, and hcp Co above bcc.", "r²SCAN leaves the 4f electron of trivalent Ce at the Fermi level, which can make an insulator a metal. A partly filled 4f shell has several states in r²SCAN, and a calculation can end in one that is up to 0.1 eV per atom above the lowest.", "r²SCAN can give a metal moments that are too large, or that the real one lacks, and can choose the wrong order."], "caution": "Some of these results are doubtful; see the notes after them.", "values": {"surface_energy_J_per_m2": 1.03, "work_function_eV": 3.64, "tensile_surface_stress_averaged_over_directions_N_per_m": 0.8, "outer_atoms_move_out_from_slab_middle_A": {"Ga": -0.17}, "moment_within_spheres_of_topmost_atoms_μB": {"Ce": 1.0}, "their_moment_within_spheres_in_the_crystal_μB": {"Ce": 0.94}}, "structure": {"cell": {"a": 4.254, "c": 4.334}, "sites": [["Ce", "1a", 0, 0, 0], ["Ga", "2d", "1/3", "2/3", 0.5]], "relaxed_in": "r²SCAN", "starting_structure": "a calculated one from the Materials Project", "slab": {"atoms": 12, "thickness_A": 11.2, "surface_cell": {"a": 4.25, "b": 6.07, "gamma": 69.5}}}, "ground_state": {"method": "r²SCAN", "program": "dft", "energy_above_hull_meV_per_atom": 11, "magnetic_order": "ferromagnetic"}, "notes_on_the_results": {"notes": ["The crystal itself has a stress across the face that comes to 0.4 N/m, so the surface stress may be off by about as much.", "The remaining notes are on the crystal's structure and ground state.", "The crystal lies 11 meV per atom above another structure of this formula, one built by analogy with a form of ThGa₂, in space group I4_1/amd."]}, "run_times": {"this_property": ["The learned potential PET-OMat, first guess at the structure, which DFT may not use (3 atoms): 13 s on 4 vCPUs (AMD EPYC).", "The learned potential PET-OMat, screening and relaxations of candidate slabs, 3 runs (at most 96 atoms): from 40 s (1 face) to 1.9 min (12 faces) on 16 vCPUs (AMD EPYC), summing to 3.3 min.", "r²SCAN relaxation in a fixed cell, with its SCF unconverged (12 atoms, 81 k-points, spin-polarised, cell with vacuum): 25 min on 4 vCPUs (Intel Xeon Platinum 8259CL).", "r²SCAN relaxation in a fixed cell (12 atoms, 81 k-points, spin-polarised, cell with vacuum, 5 steps): 2.5 min on one H100 GPU.", "r²SCAN relaxation in a fixed cell, 3 runs (spin-polarised, cell with vacuum): from 2.4 min (12 atoms, 81 k-points, 5 steps) to 23 min (24 atoms, 45 k-points, 8 steps) on 16 vCPUs (AMD EPYC), summing to 29 min.", "r²SCAN single point, 6 runs (spin-polarised): from 2.6 min (6 atoms, 1,638 k-points) to 13 min (24 atoms, 91 k-points, cell with vacuum) on 16 vCPUs, summing to 45 min.", "r²SCAN single point, 2 runs (3 atoms, spin-polarised): 48 s (2,535 k-points) and 4.3 min (3,042 k-points) on 4 vCPUs (AMD EPYC).", "Together these used 23 vCPU-hours and 2.5 min of an H100.", "These runs were for 4 cuts of its faces together."]}}